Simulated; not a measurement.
{"material": "Pt(001) on TiO₂(001) (anatase structure)", "family": "metal films on oxides and halides", "design": {"metal": "Pt(001)", "substrate": "anatase(001)"}, "interface": "Pt(001) on TiO₂(001) (anatase structure)", "metal_structure": "fcc", "model": "A clean film on a clean face, at 0 K. It is strained to a common cell with at least six of its atoms to a layer, and never to a smaller one or a multiple of that, even where the two lattices match, so it usually meets the face at many different sites. The work of adhesion is the work to part them, or twice the metal's surface energy if that is less. The contact angle follows from it by the Young–Dupré equation.", "method": "r²SCAN+rVV10 with PAW at 450 eV, in the DFT code. The learned potential PET-MAD searched for the face's reconstruction and the film's placing, and DFT relaxed the lowest that it found, with the ceramic's lower half held and the film's outer layers rigid. There is no dipole correction. Each material's crystal and surface energy, and an insulator's band edges, were calculated once beforehand, and aren't among this design's timed runs.", "check_against_measurements": {"summary": "The work of adhesion was compared with published wetting, mostly read at second hand (Harding 1970, Ogino 1973, Li 1992, Gladkikh 2015, and others). Nearly all is of liquid drops, whose works were divided by 0.78, the median ratio of the liquids' measured tensions to the calculated surface energies. On 46 pairs, changes were 0.73 J/m² off, against 0.84 for predicting none, but changes of substrate alone were no better than predicting none, and Fe, Co and Ni on silica came out about 1 J/m² too low. So the least change is supported only for a change of metal. A single contact angle, fitted to all pairs, does better, at 0.60. Pairs that reacted in the laboratory were left out, though some are allowed here, such as Ti on MgO. The angle was not scored, and the height and the barrier are unchecked. Three pairs that were found later, on Y₂O₃ and BaTiO₃, were missed by 0.4 to 0.6 J/m², and leave those figures nearly as they are. Only 16 of the listed crystals were compared, so the rest are unchecked, as are films of Sb, Bi and compounds.", "properties": {"work of adhesion": {"bar": "missed, with an error in a change of 0.73 J/m² where at most 0.45 was allowed, and 73% of signs right where 80% were needed", "least_change_taken_as_resolved": "0.8 J/m²"}}, "failed": {"a work of adhesion's change between two substrates": "an error in a change of 0.68 J/m², against a bar of 0.45 and 0.60 for predicting no change"}}, "warnings": ["A barrier below about 1 eV may be no barrier at all, since r²SCAN's Fermi level stops near its own conduction edge, which lies up to 0.8 eV below HSE06's.", "There is no Hubbard U, and no spin unless the metal is a magnet, so electrons that pass to the oxide's cations are poorly described."], "work_of_adhesion_J_per_m2": 1.43, "work_to_part_J_per_m2": 1.43, "work_to_part_before_sides_relax_J_per_m2": 1.81, "work_to_part_by_PET_MAD_J_per_m2": 0.97, "contact_angle_degrees": 115, "metal_surface_energy_J_per_m2": 2.5, "ceramic_surface_energy_mean_of_both_faces_J_per_m2": 1.35, "first_layer_above_highest_ceramic_atom_angstrom": 1.94, "first_layer_to_nearest_ceramic_atom": {"Pt–O": {"least_angstrom": 2.07, "mean_angstrom": 2.57}, "Pt–Ti": {"least_angstrom": 2.63, "mean_angstrom": 2.94}}, "area_angstrom2": 71.3, "film_principal_strains": [0.0138, 0.0138], "angle_as_laid_between_film_shortest_in_plane_bond_and_face_shortest_repeat_degrees": 26.6, "k_mesh": [3, 3, 1], "electron_barrier_with_HSE06_edges_eV": 0.81, "ceramic_HSE06_gap_on_its_mesh_eV": 3.67, "barrier_range_over_the_middle_atoms_eV": 0.25, "barrier_definition": "The bulk's HSE06 conduction edge, lined up on the electrostatic potential at the slab's middle atoms, less the slab's r²SCAN+rVV10 Fermi level. The range is the span of those atoms' line-ups. That span is between single sites of a thin, relaxed slab, and isn't the mean's error. In 101 test designs the innermost atoms alone moved the mean by at most about 0.25 eV.", "bulk_HSE06_and_r2SCAN_edges_seconds_on_16_CPUs": 140, "structure_relaxed_by_PET_MAD": {"cell_angstrom": [[3.776, 7.551, 0.0], [-7.551, 3.776, 0.0], [0.0, 0.0, 27.024]], "elements": ["O", "O", "O", "O", "O", "Ti", "Ti", "Ti", "Ti", "Ti", "O", "O", "O", "O", "O", "O", "O", "O", "O", "O", "Ti", "Ti", "Ti", "Ti", "Ti", "O", "O", "O", "O", "O", "O", "O", "O", "O", "O", "Ti", "Ti", "Ti", "Ti", "Ti", "O", "O", "O", "O", "O", "O", "O", "O", "O", "O", "Ti", "Ti", "Ti", "Ti", "Ti", "O", "O", "O", "O", "O", "Pt", "Pt", "Pt", "Pt", "Pt", "Pt", "Pt", "Pt", "Pt", "Pt", "Pt", "Pt", "Pt", "Pt", "Pt", "Pt", "Pt", "Pt", "Pt", "Pt", "Pt", "Pt", "Pt", "Pt", "Pt", "Pt", "Pt", "Pt", "Pt", "Pt", "Pt", "Pt", "Pt", "Pt", "Pt", "Pt"], "positions_angstrom": [[-3.775, 5.462, 5.5], [-3.775, 9.238, 5.5], [0.001, 1.686, 5.5], [0.001, 5.462, 5.5], [0.001, 9.238, 5.5], [-3.775, 3.813, 6.056], [-3.775, 7.588, 6.056], [0.001, 0.037, 6.056], [0.001, 3.813, 6.056], [0.001, 7.588, 6.056], [-1.887, 3.582, 6.418], [-1.887, 7.357, 6.418], [-5.663, 3.582, 6.418], [-5.663, 7.357, 6.418], [1.888, 7.357, 6.418], [-3.775, 3.867, 7.98], [-3.775, 7.643, 7.98], [0.0, 0.092, 7.98], [0.0, 3.867, 7.98], [0.0, 7.643, 7.98], [-1.887, 3.743, 8.373], [-1.887, 7.518, 8.373], [-5.662, 3.743, 8.373], [-5.662, 7.518, 8.373], [1.889, 7.518, 8.373], [-1.888, 5.664, 8.784], [-1.888, 9.439, 8.784], [-5.664, 5.664, 8.784], [1.888, 5.664, 8.784], [-1.888, 1.888, 8.784], [-1.9, 3.775, 10.364], [-1.866, 7.538, 10.365], [-5.675, 3.767, 10.369], [1.896, 3.769, 10.369], [1.909, 7.546, 10.37], [-1.876, 5.647, 10.765], [-1.907, 9.418, 10.764], [-5.656, 5.647, 10.766], [1.902, 5.645, 10.768], [-1.865, 1.875, 10.762], [-3.765, 5.672, 11.203], [-3.774, 9.388, 11.174], [0.008, 1.948, 11.17], [0.006, 5.652, 11.207], [-3.773, 1.886, 11.171], [-1.877, 5.639, 12.743], [-1.889, 9.416, 12.724], [-5.66, 5.57, 12.726], [1.895, 5.724, 12.734], [-1.878, 1.897, 12.72], [-3.765, 5.636, 13.17], [-3.788, 9.535, 13.174], [0.02, 1.846, 13.152], [0.001, 5.681, 13.178], [-3.778, 1.882, 13.109], [-3.742, 3.703, 13.736], [-3.873, 7.439, 13.643], [-3.772, 11.332, 13.368], [0.118, 3.839, 13.627], [-0.027, 7.598, 13.722], [-1.89, 5.652, 15.721], [0.63, 4.405, 15.545], [-4.417, 6.907, 15.554], [-3.051, 3.12, 15.601], [-0.59, 1.864, 15.778], [-5.701, 4.379, 15.768], [-0.704, 8.185, 15.6], [1.936, 6.917, 15.769], [-3.176, 9.43, 15.769], [-2.487, 7.526, 17.628], [0.021, 6.249, 17.611], [2.466, 4.984, 17.611], [-3.785, 5.038, 17.615], [-1.279, 3.766, 17.627], [1.323, 2.535, 17.608], [-4.997, 2.453, 17.601], [-2.546, 1.284, 17.604], [0.008, -0.018, 17.669], [-1.88, 5.642, 19.562], [0.637, 4.384, 19.562], [-4.397, 6.901, 19.562], [-3.138, 3.125, 19.562], [-0.621, 1.867, 19.562], [-5.656, 4.384, 19.562], [-0.621, 8.159, 19.562], [1.896, 6.901, 19.562], [-3.138, 9.418, 19.562], [-2.509, 7.53, 21.524], [0.008, 6.272, 21.524], [2.525, 5.013, 21.524], [-3.768, 5.013, 21.524], [-1.251, 3.755, 21.524], [1.266, 2.496, 21.524], [-5.026, 2.496, 21.524], [-2.509, 1.238, 21.524], [0.008, -0.021, 21.524]]}, "structure_relaxed_by_DFT": {"cell_angstrom": [[3.776, 7.551, 0.0], [-7.551, 3.776, 0.0], [0.0, 0.0, 27.024]], "elements": ["O", "O", "O", "O", "O", "Ti", "Ti", "Ti", "Ti", "Ti", "O", "O", "O", "O", "O", "O", "O", "O", "O", "O", "Ti", "Ti", "Ti", "Ti", "Ti", "O", "O", "O", "O", "O", "O", "O", "O", "O", "O", "Ti", "Ti", "Ti", "Ti", "Ti", "O", "O", "O", "O", "O", "O", "O", "O", "O", "O", "Ti", "Ti", "Ti", "Ti", "Ti", "O", "O", "O", "O", "O", "Pt", "Pt", "Pt", "Pt", "Pt", "Pt", "Pt", "Pt", "Pt", "Pt", "Pt", "Pt", "Pt", "Pt", "Pt", "Pt", "Pt", "Pt", "Pt", "Pt", "Pt", "Pt", "Pt", "Pt", "Pt", "Pt", "Pt", "Pt", "Pt", "Pt", "Pt", "Pt", "Pt", "Pt", "Pt", "Pt"], "positions_angstrom": [[-3.775, 5.462, 5.5], [-3.775, 9.238, 5.5], [0.001, 1.686, 5.5], [0.001, 5.462, 5.5], [0.001, 9.238, 5.5], [-3.775, 3.813, 6.056], [-3.775, 7.588, 6.056], [0.001, 0.037, 6.056], [0.001, 3.813, 6.056], [0.001, 7.588, 6.056], [-1.887, 3.582, 6.418], [-1.887, 7.357, 6.418], [-5.663, 3.582, 6.418], [-5.663, 7.357, 6.418], [1.888, 7.357, 6.418], [-3.775, 3.867, 7.98], [-3.775, 7.643, 7.98], [0.0, 0.092, 7.98], [0.0, 3.867, 7.98], [0.0, 7.643, 7.98], [-1.887, 3.743, 8.373], [-1.887, 7.518, 8.373], [-5.662, 3.743, 8.373], [-5.662, 7.518, 8.373], [1.889, 7.518, 8.373], [-1.888, 5.664, 8.784], [-1.888, 9.439, 8.784], [-5.664, 5.664, 8.784], [1.888, 5.664, 8.784], [-1.888, 1.888, 8.784], [-1.907, 3.776, 10.36], [-1.867, 7.536, 10.361], [-5.681, 3.766, 10.367], [1.888, 3.768, 10.364], [1.907, 7.546, 10.367], [-1.887, 5.654, 10.765], [-1.911, 9.425, 10.766], [-5.683, 5.655, 10.771], [1.91, 5.651, 10.772], [-1.867, 1.882, 10.766], [-3.773, 5.667, 11.2], [-3.774, 9.368, 11.166], [-0.001, 1.951, 11.167], [-0.001, 5.651, 11.201], [-3.776, 1.883, 11.182], [-1.886, 5.644, 12.753], [-1.892, 9.395, 12.728], [-5.67, 5.569, 12.727], [1.895, 5.725, 12.729], [-1.884, 1.908, 12.727], [-3.78, 5.628, 13.142], [-3.779, 9.502, 13.182], [0.004, 1.826, 13.177], [0.005, 5.68, 13.144], [-3.777, 1.879, 13.108], [-3.775, 3.71, 13.727], [-3.896, 7.436, 13.618], [-3.777, 11.318, 13.346], [0.125, 3.857, 13.616], [-0.003, 7.59, 13.718], [-1.881, 5.648, 15.739], [0.632, 4.406, 15.549], [-4.397, 6.89, 15.552], [-3.038, 3.115, 15.595], [-0.602, 1.847, 15.736], [-5.722, 4.394, 15.729], [-0.723, 8.182, 15.594], [1.957, 6.899, 15.73], [-3.163, 9.446, 15.736], [-2.502, 7.535, 17.604], [0.027, 6.268, 17.586], [2.48, 4.982, 17.587], [-3.792, 5.024, 17.586], [-1.262, 3.757, 17.604], [1.306, 2.534, 17.586], [-4.997, 2.473, 17.579], [-2.543, 1.266, 17.58], [0.006, -0.018, 17.644], [-1.882, 5.645, 19.497], [0.635, 4.386, 19.497], [-4.399, 6.904, 19.497], [-3.141, 3.128, 19.497], [-0.624, 1.869, 19.497], [-5.658, 4.386, 19.497], [-0.624, 8.162, 19.497], [1.894, 6.904, 19.497], [-3.141, 9.421, 19.497], [-2.512, 7.533, 21.46], [0.006, 6.274, 21.46], [2.523, 5.016, 21.46], [-3.77, 5.016, 21.46], [-1.253, 3.757, 21.46], [1.264, 2.499, 21.46], [-5.029, 2.499, 21.46], [-2.512, 1.24, 21.46], [0.006, -0.018, 21.46]]}, "run_times": ["search of a film's placings with PET-MAD (96 atoms): 45 s on 16 vCPUs (Intel Xeon).", "r²SCAN+rVV10 relaxation of a slab, 5 runs (36 to 96 atoms): 24 to 287 s each on 16 vCPUs (AMD EPYC).", "r²SCAN+rVV10 levels of a slab (96 atoms): 95 s on 16 vCPUs (Intel Xeon)."]}